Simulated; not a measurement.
{"formula": "LaZn3As3", "space_group": "Pnma", "property": "point defect", "of": {"defect": "interstitial H"}, "method": {"name": "DD-RSH-CAM supercell at one k-point, with the atoms held where r²SCAN left them after a search in PBEsol, and corrected for its size", "program": "VASP 6.6.1, with our DFT code for the band gap and the permittivities, and pydefect 0.10.1 for the correction", "known_error": "Hydrogen's levels were 0.13 eV from measured ones on average in eight semiconductors."}, "notes": ["VASP then ran DD-RSH-CAM on four of the defect's structures and on the perfect cell, with the atoms held. Those are the states that were stable in r²SCAN or might become so, and the hybrid hasn't tested any other charge. The valence-band top is the perfect cell's highest level, moved by r²SCAN's step from its k-point to the true top, and the gap of 0.3 eV is DD-RSH-CAM's by our DFT code. DD-RSH-CAM's share of exact exchange falls from 100% at short range to 6% at long range, which is the inverse of the crystal's electronic permittivity, and is half way between at 0.4 Å.", "Only its likeliest places were calculated, so a lower one may have been missed. Only the nearest neighbours are listed, so longer bonds may be left out.", "A shallow level's depth isn't the hybrid's own, since the model takes its mass and permittivity from the study in r²SCAN."], "caution": "Some of these results are doubtful; see the notes after them.", "structure": {"cell": {"a": 12.613, "b": 4.1, "c": 11.563}, "sites": [["La", "4c", 0.1622, 0.25, 0.0602], ["Zn", "4c", 0.0511, 0.25, 0.7655], ["Zn", "4c", 0.2211, 0.25, 0.3485], ["Zn", "4c", 0.4339, 0.25, 0.9643], ["As", "4c", 0.138, 0.25, 0.5664], ["As", "4c", 0.3543, 0.25, 0.7634], ["As", "4c", 0.4139, 0.25, 0.382]], "relaxed_in": "r²SCAN", "starting_structure": "a measured one from the Crystallography Open Database"}, "values": {"host_band_gap_eV": 0.32, "stable_charges": [1, 0], "transition_levels": [{"charges": "+1/0", "above_valence_band_eV": 0.32, "below_conduction_band_eV": 0.0, "kind": "shallow donor"}]}, "ground_state": {"method": "r²SCAN", "program": "our DFT code", "energy_above_hull_meV_per_atom": 0, "magnetic_order": "none"}, "notes_on_the_results": {"notes": ["Those differ slightly, which adds to the error of any difference between the runs, and can by itself fail a check.", "Charges from +1 to −1 were calculated, in a supercell of 84 atoms whose images lie 11.6 Å apart. There, at one mean-value k-point, away from Γ, VASP relaxed eleven defect structures with PBEsol, and then, with r²SCAN, the best at each charge that the defect held. A relaxation stops, often at its first step in the second functional, once it is predicted to gain under 4 meV more in the first or 8 meV in the second, and that gain is counted. One that runs out of steps may have up to 50 meV left. The size correction (after Kumagai and Oba) uses a static permittivity of 23 to 32 by axis, from our DFT code's perturbation theory with r²SCAN. That functional gives this crystal a direct gap of only 0.50 eV, so the permittivity is a rough one, from a coarse k-mesh that avoids the points of high symmetry.", "As the Fermi level rises through the gap, the defect's charge goes from +1 to 0. (+1/0) is shallow: no deeper state of its electron was found, and a hydrogen-like model with a calculated band mass of 0.35 free-electron masses binds it by under 0.01 eV. No negative state was found to be stable in the gap (though the crossing (+1/−1) lies only 0.20 eV inside the conduction band).", "Counting from the valence-band top, the study from r²SCAN's energies, in HSE06's gap of 0.4 eV, has (+1/0) shallow, under 0.01 eV from the conduction-band bottom by a hydrogen-like model; (0/−1) at 0.44 eV. That puts (0/−1) 0.00 eV below HSE06's conduction-band bottom.", "At a charge of +1, it has 1 As at 1.55 Å.", "Much of the conduction-band bottom lies on La, whose 4f levels r²SCAN misplaces, so the defect's levels are less sure than usual. In r²SCAN the lowest state at a charge of −1 came from the proton's own structure, and lies 0.15 eV below the best from the other starting structures.", "Another form of this crystal is 3 meV per atom lower, so this one may be unstable to a distortion that this supercell can't hold.", "The remaining notes are on the crystal's structure and ground state.", "In r²SCAN, a gap as narrow as this crystal's is often half the real one, or less."]}, "run_times": {"this_property": ["Our DFT code, r²SCAN DFPT permittivity and Born charges with their ground state (28 atoms, 84 k-points, 336-point k-mesh for the density and further k-points of its own for the field's response): 4.8 min on 16 vCPUs (Intel Xeon).", "Our DFT code, RPA@r²SCAN dielectric matrix at one q-point with its ground state (28 atoms, 2 k-points, 2,495 empty bands, 100 eV screening cutoff): 4.5 min on 16 vCPUs (Intel Xeon).", "Our DFT code, DD-RSH-CAM single point (28 atoms, 24 k-points): 8.4 min on 32 vCPUs (AMD EPYC).", "Our DFT code, DD-RSH-CAM's screened stand-in single point with band energies (28 atoms, 24 k-points, bands at 1 k-point): 5.5 min on 32 vCPUs (Intel Xeon).", "Our DFT code, r²SCAN single point (28 atoms, 20 k-points): 16 s on 4 vCPUs (Intel Xeon 6975P-C).", "Our DFT code, HSE06 single point with band energies (28 atoms, 24 k-points, bands at 1 k-point): 7.1 min on 32 vCPUs (Intel Xeon).", "Our DFT code, r²SCAN single point with band energies (28 atoms, 32 k-points, bands at 4 k-points): 42 s on 4 vCPUs (Intel Xeon).", "Our DFT code, r²SCAN DFPT permittivity and Born charges with their ground state (28 atoms, 12 k-points): 12 min on 16 vCPUs (Intel Xeon).", "Our DFT code, r²SCAN DFPT Γ-point phonons with their ground state (28 atoms, 12 k-points): 39 min on 16 vCPUs (Intel Xeon).", "pydefect, finite-size charge corrections, 15 runs: 2 to 4 s each on 4 vCPUs, summing to 35 s.", "Its runs, timed or not, include those on the perfect crystal, and the semilocal search for the defect's structures."]}}